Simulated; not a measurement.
{"material": "amorphous La₀.₇Ga₀.₃O₁.₅ on 4H-SiC", "family": "amorphous insulators on GaN and silicon carbide", "design": {"channel": "4H-SiC", "host": "La", "guest": "Ga", "share": 0.3, "nitrogen": 0}, "what": "one cell of amorphous La₀.₇Ga₀.₃O₁.₅", "formula": "Ga12La28O60", "method": "Quenched from the melt with the learned potential PET-MAD, which also gave the vibrations, and relaxed with its cell in r²SCAN (our DFT code). The gap with vibrations is from one snapshot, so its difference from the gap at rest is noisy. A gap is at Γ. It passes over one filled level for every 20 anions, and up to as many empty ones that are spread over fewer than ten atoms. The optical permittivity is from r²SCAN in VASP.", "check_against_measurements": {"summary": "Barriers for holes were compared with 18 photoemission values from three groups, mostly of simple oxides on GaN. A change of insulator within one group's values was 0.63 eV off, against 1.03 eV for predicting no change, but among the metal oxides alone it was hardly better than predicting no change. Barriers for electrons failed the same check (1.6 eV off, no better than no change), and oxynitrides, the interface's own dipole and the other properties are unchecked.", "properties": {"barrier for holes": {"bar": "missed, with an error in a change of 0.63 eV, where 0.5 was allowed and predicting no change gives 1.03", "least_change_taken_as_resolved": "0.65 eV"}}, "failed": {"barrier for electrons": "an error in a change of 1.63 eV, against a bar of 0.50 and 1.60 for predicting no change"}}, "known_limit": "Against 12 measured cases on GaN and SiC, ten of this method's conduction edges were within about 0.8 eV, as often high as low. MgO's was about 3 eV too low, and that of an oxide of Al and Ti 1.5 eV too high. So a change in the barrier for electrons between insulators was no better than predicting none.", "caveats": ["By our own rule, a cell is partly crystallised if its cations' strongest Bragg peak is over half a perfect crystal's. Glassy ones have 0.15 to 0.4 of it, and some lie between.", "The hybrid's gaps of these glasses can miss those of real films by about 2 eV either way. Silica's is 9.9 eV against a measured 8.9 (Afanas'ev and Stesmans, 2000), and MgO's barriers on GaN are 2.3 eV for holes and 0.1 for electrons, against a measured 1.2 and 2.8 (Supardan and colleagues, 2019)."], "quench_ps": 14.7, "partly_crystallised": false, "density_g_cm3": 5.802, "optical_permittivity_zz": 3.923, "gap_ev": {"r2scan": 3.775, "hse06": 4.772, "dielectric_dependent_pbe0": 5.548, "dielectric_dependent_pbe0_with_vibrations": 5.332}, "cations": {"Ga": {"anions_around": 4.167, "median_bond_angstrom": 1.867}, "La": {"anions_around": 6.607, "median_bond_angstrom": 2.482}}, "largest_force_left_ev_angstrom": 0.05, "structure_from_learned_potential": {"lattice_angstrom": [[11.711, 0.0, 0.0], [0.0, 11.711, 0.0], [0.0, 0.0, 11.711]], "sites_fractional": [["Ga", 0.0229, 0.9914, 0.072], ["O", 0.4889, 0.7418, 0.3563], ["O", 0.4461, 0.9558, 0.0245], ["La", 0.1702, 0.7873, 0.6443], ["Ga", 0.6935, 0.4269, 0.2224], ["La", 0.6839, 0.0756, 0.4039], ["La", 0.8282, 0.6827, 0.0874], ["La", 0.4196, 0.9811, 0.646], ["O", 0.0829, 0.5885, 0.1968], ["O", 0.8942, 0.0065, 0.3516], ["O", 0.2411, 0.6436, 0.7677], ["La", 0.6235, 0.8125, 0.889], ["O", 0.2457, 0.1368, 0.3347], ["La", 0.7675, 0.1335, 0.0765], ["O", 0.8548, 0.7581, 0.2834], ["La", 0.4294, 0.2948, 0.7528], ["La", 0.1652, 0.1836, 0.134], ["O", 0.6243, 0.7341, 0.0875], ["Ga", 0.2388, 0.636, 0.2017], ["La", 0.1958, 0.4709, 0.6754], ["O", 0.8151, 0.7544, 0.907], ["O", 0.8488, 0.5002, 0.9752], ["La", 0.6991, 0.6687, 0.4008], ["O", 0.2211, 0.7309, 0.3326], ["La", 0.019, 0.6597, 0.3723], ["Ga", 0.1415, 0.6167, 0.8921], ["O", 0.0697, 0.3092, 0.6414], ["O", 0.3067, 0.9042, 0.4865], ["La", 0.7182, 0.1275, 0.7506], ["Ga", 0.5257, 0.0755, 0.9604], ["Ga", 0.9455, 0.4609, 0.5496], ["O", 0.5034, 0.1468, 0.3542], ["La", 0.472, 0.6144, 0.7188], ["O", 0.9356, 0.1525, 0.7348], ["Ga", 0.9407, 0.2132, 0.5782], ["Ga", 0.2272, 0.3795, 0.9644], ["O", 0.8568, 0.4247, 0.6812], ["La", 0.9623, 0.328, 0.8439], ["O", 0.6271, 0.3118, 0.7129], ["O", 0.0527, 0.8254, 0.472], ["La", 0.1455, 0.1128, 0.7212], ["O", 0.6738, 0.0142, 0.9295], ["O", 0.7907, 0.1586, 0.552], ["O", 0.3311, 0.1591, 0.5837], ["O", 0.467, 0.4551, 0.869], ["La", 0.956, 0.4116, 0.1518], ["La", 0.1369, 0.2939, 0.4309], ["O", 0.5861, 0.4454, 0.105], ["O", 0.0586, 0.952, 0.6851], ["O", 0.9151, 0.3317, 0.4664], ["O", 0.0802, 0.3353, 0.0097], ["O", 0.3346, 0.6632, 0.5463], ["La", 0.4623, 0.3031, 0.1976], ["O", 0.238, 0.5343, 0.9878], ["O", 0.5948, 0.5608, 0.5409], ["La", 0.1511, 0.9641, 0.363], ["Ga", 0.3478, 0.7638, 0.4258], ["O", 0.8488, 0.5761, 0.4951], ["O", 0.0552, 0.115, 0.5117], ["O", 0.6009, 0.4118, 0.3502], ["O", 0.3292, 0.7408, 0.1154], ["O", 0.6855, 0.9645, 0.228], ["O", 0.1004, 0.0061, 0.9323], ["O", 0.0932, 0.7564, 0.9375], ["O", 0.4422, 0.7269, 0.8959], ["O", 0.7807, 0.9232, 0.7153], ["La", 0.5115, 0.8557, 0.1867], ["O", 0.7977, 0.5427, 0.2377], ["Ga", 0.3705, 0.1801, 0.4297], ["Ga", 0.8369, 0.9095, 0.2461], ["O", 0.2737, 0.9268, 0.7601], ["La", 0.6657, 0.4186, 0.913], ["O", 0.9788, 0.7447, 0.7036], ["La", 0.8569, 0.6112, 0.7702], ["O", 0.4878, 0.1057, 0.8092], ["O", 0.9676, 0.1379, 0.0926], ["O", 0.0889, 0.5122, 0.5057], ["La", 0.2746, 0.8594, 0.954], ["O", 0.3173, 0.298, 0.0652], ["O", 0.0814, 0.3092, 0.2538], ["La", 0.6982, 0.3923, 0.5483], ["O", 0.5601, 0.1902, 0.0616], ["O", 0.0459, 0.5152, 0.8165], ["O", 0.8943, 0.9031, 0.0938], ["O", 0.2311, 0.3146, 0.8191], ["La", 0.9527, 0.8853, 0.8442], ["O", 0.6021, 0.0277, 0.5798], ["O", 0.3443, 0.3333, 0.3927], ["Ga", 0.6649, 0.8836, 0.6154], ["O", 0.3858, 0.4393, 0.6241], ["O", 0.3543, 0.5271, 0.2266], ["La", 0.9161, 0.9445, 0.5474], ["O", 0.7792, 0.3002, 0.1877], ["O", 0.7313, 0.8519, 0.4789], ["O", 0.1451, 0.9733, 0.1678], ["La", 0.4231, 0.5108, 0.4269], ["O", 0.6567, 0.5984, 0.8111], ["O", 0.548, 0.8138, 0.6887], ["La", 0.4386, 0.5822, 0.0352], ["O", 0.7832, 0.2499, 0.9078]]}, "structure_after_r2scan": {"lattice_angstrom": [[11.721, 0.158, 0.055], [0.158, 12.012, 0.171], [0.055, 0.171, 11.564]], "sites_fractional": [["Ga", 0.0323, 0.99, 0.0655], ["O", 0.4964, 0.7632, 0.347], ["O", 0.4619, 0.9412, 0.0187], ["La", 0.1716, 0.7925, 0.6553], ["Ga", 0.6832, 0.4223, 0.2284], ["La", 0.6737, 0.0947, 0.4064], ["La", 0.8274, 0.6827, 0.0935], ["La", 0.4189, 0.9815, 0.6424], ["O", 0.0702, 0.5938, 0.2086], ["O", 0.9567, 0.9834, 0.3328], ["O", 0.2522, 0.6323, 0.759], ["La", 0.6184, 0.8113, 0.8908], ["O", 0.2344, 0.1278, 0.3346], ["La", 0.7722, 0.1429, 0.0775], ["O", 0.8544, 0.7591, 0.2866], ["La", 0.4291, 0.2943, 0.7605], ["La", 0.155, 0.1853, 0.143], ["O", 0.6396, 0.7565, 0.0967], ["Ga", 0.2246, 0.6367, 0.2062], ["La", 0.197, 0.4707, 0.6714], ["O", 0.8121, 0.751, 0.9074], ["O", 0.8471, 0.5026, 0.9834], ["La", 0.6994, 0.6806, 0.4079], ["O", 0.2242, 0.7402, 0.3274], ["La", 0.0178, 0.6649, 0.3903], ["Ga", 0.1479, 0.6174, 0.8844], ["O", 0.0529, 0.3268, 0.6417], ["O", 0.3115, 0.8918, 0.4928], ["La", 0.7185, 0.1318, 0.7528], ["Ga", 0.5336, 0.0675, 0.9617], ["Ga", 0.9481, 0.4563, 0.5613], ["O", 0.4884, 0.1198, 0.3498], ["La", 0.4731, 0.6133, 0.715], ["O", 0.9299, 0.1623, 0.7414], ["Ga", 0.9322, 0.2197, 0.5847], ["Ga", 0.2179, 0.3753, 0.9651], ["O", 0.8476, 0.4295, 0.6936], ["La", 0.9594, 0.3339, 0.8453], ["O", 0.6227, 0.3092, 0.7088], ["O", 0.0641, 0.8241, 0.481], ["La", 0.1409, 0.1056, 0.7281], ["O", 0.6853, 0.0164, 0.9342], ["O", 0.7901, 0.1593, 0.5482], ["O", 0.3214, 0.1525, 0.5831], ["O", 0.4684, 0.4549, 0.8675], ["La", 0.951, 0.4241, 0.1586], ["La", 0.1322, 0.2904, 0.4359], ["O", 0.5744, 0.4394, 0.1097], ["O", 0.0552, 0.9535, 0.6851], ["O", 0.8995, 0.3407, 0.474], ["O", 0.0717, 0.3382, 0.017], ["O", 0.3424, 0.649, 0.533], ["La", 0.4586, 0.29, 0.1955], ["O", 0.2309, 0.5244, 0.985], ["O", 0.5928, 0.5575, 0.5227], ["La", 0.1619, 0.9442, 0.3475], ["Ga", 0.3553, 0.7591, 0.4218], ["O", 0.856, 0.5844, 0.5112], ["O", 0.0485, 0.1274, 0.524], ["O", 0.5966, 0.369, 0.3545], ["O", 0.2933, 0.723, 0.0926], ["O", 0.7189, 0.9868, 0.2348], ["O", 0.0945, 0.0074, 0.918], ["O", 0.1074, 0.7616, 0.9079], ["O", 0.4481, 0.7194, 0.8946], ["O", 0.7851, 0.9333, 0.7121], ["La", 0.5448, 0.8872, 0.1955], ["O", 0.7671, 0.5469, 0.2512], ["Ga", 0.3585, 0.1673, 0.4262], ["Ga", 0.8601, 0.9087, 0.2441], ["O", 0.2752, 0.9326, 0.7615], ["La", 0.6679, 0.4271, 0.9114], ["O", 0.9738, 0.7515, 0.6979], ["La", 0.8577, 0.6175, 0.7631], ["O", 0.4904, 0.1062, 0.8132], ["O", 0.9699, 0.1285, 0.0916], ["O", 0.0889, 0.5045, 0.4989], ["La", 0.2706, 0.8693, 0.964], ["O", 0.31, 0.2917, 0.0657], ["O", 0.0666, 0.3068, 0.2609], ["La", 0.7006, 0.3936, 0.5469], ["O", 0.5552, 0.1659, 0.0782], ["O", 0.047, 0.5228, 0.8127], ["O", 0.9151, 0.8922, 0.0893], ["O", 0.2248, 0.3145, 0.819], ["La", 0.945, 0.8837, 0.8451], ["O", 0.601, 0.0372, 0.5825], ["O", 0.3398, 0.318, 0.3848], ["Ga", 0.6708, 0.8959, 0.6137], ["O", 0.3861, 0.4296, 0.6208], ["O", 0.344, 0.5336, 0.2359], ["La", 0.9249, 0.9532, 0.5393], ["O", 0.7816, 0.3089, 0.1826], ["O", 0.7359, 0.8695, 0.4731], ["O", 0.1694, 0.9725, 0.143], ["La", 0.4217, 0.4929, 0.4244], ["O", 0.6567, 0.5988, 0.8048], ["O", 0.5561, 0.8172, 0.6817], ["La", 0.4223, 0.579, 0.0351], ["O", 0.7778, 0.2568, 0.9091]]}, "run_times": ["r²SCAN and HSE06 on the channel's crystal in our DFT code (8 atoms): 8 s on 16 vCPUs (Intel Xeon).", "melt, quench and vibrations of the glass with PET-MAD, 6 runs (100 atoms): 1,603 to 2,159 s each on 4 vCPUs (AMD EPYC).", "r²SCAN relaxation of the glass in our DFT code, 6 runs (100 atoms): 119 to 457 s each on 16 vCPUs (AMD EPYC, Intel Xeon).", "levels of the glass in our DFT code, once with HSE06 and twice with dielectric-dependent PBE0, 6 runs (100 atoms): 349 to 1,596 s each on 16 vCPUs (AMD EPYC, Intel Xeon).", "melt and quench of the insulator on the channel with PET-MAD, 10 runs (270 atoms): 560 to 1,068 s each on 16 vCPUs (AMD EPYC, Intel Xeon).", "r²SCAN relaxation of the stack in our DFT code, 10 runs (366 atoms): 232 to 871 s each on 16 vCPUs (Intel Xeon)."]}